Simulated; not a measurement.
{"formula": "Na2HgZnF8", "space_group": "P-1", "property": "magnetic ground state among collinear orders", "method": {"name": "r²SCAN", "program": "dft", "known_error": "On insulators without a U in our tests, it told rightly whether a magnet has a net moment or is an antiferromagnet in 124 of 135, missed measured ordered moments by 0.4 μB on average, and gave an order to 9 of 22 that really have none. Its competing phases and elements may have used any of our builds. Put on one zero, their energies agreed within 0.13 meV per atom in nine of ten, but about one magnetic run in fifty ended in another state."}, "notes": ["The moments are spins alone, and a site's is that within a sphere whose radius is about 0.4 of its atom's shortest bond.", "A label such as F1 counts that element's sites, in the structure's order.", "The values with spin–orbit coupling rest on a further run, with no atom moved and the spins started along c. All the others leave it out."], "caution": "Some of these results are doubtful; see the notes after them.", "values": {"magnetic_order": "antiferromagnetic", "kind_of_order_is_decided_in_this_method": true, "net_moment_μB_per_formula_unit": 0.0, "site_moments_μB": {"Hg": [0.33, -0.33], "Zn": [0.3, -0.3], "F1": [0.16, -0.16], "F2": [0.16, -0.16], "F3": [0.16, -0.16], "F4": [0.15, -0.15]}, "with_spin_orbit": {"sizes_of_spin_moments_μB": {"Hg": 0.32, "Zn": 0.3, "F": 0.16}}, "without_it_on_the_same_k_points": {"sizes_of_spin_moments_μB": {"Hg": 0.33, "Zn": 0.3, "F": 0.16}}, "list_of_orders": [{"order": "the ground state's order (spins opposed in none of the Hg–Zn pairs at 3.45 Å, all of the Hg–Hg pairs at 4.90 Å and none at 4.96 Å)", "energy_meV_per_magnetic_atom": -10.1}, {"order": "spins opposed in all of the Hg–Zn pairs at 3.45 Å, none of the Hg–Hg pairs at 4.90 Å and all at 4.96 Å", "energy_meV_per_magnetic_atom": -8.4}, {"order": "spins opposed in half of the Hg–Zn pairs at 3.45 Å, all of the Hg–Hg pairs at 4.90 Å and none at 4.96 Å", "energy_meV_per_magnetic_atom": -7.8}, {"order": "Hg opposed to Zn (spins opposed in all of the Hg–Zn pairs at 3.45 Å, none of the Hg–Hg pairs at 4.90 Å and none at 4.96 Å)", "energy_meV_per_magnetic_atom": -3.0}, {"order": "parallel spins", "energy_meV_per_magnetic_atom": 0}]}, "structure": {"cell": {"a": 4.903, "b": 4.956, "c": 6.901, "alpha": 85.94, "beta": 86.52, "gamma": 86.52}, "sites": [["Na", "2i", 0.5028, 0.4985, 0.264], ["Hg", "1a", 0, 0, 0], ["Zn", "1b", 0, 0, 0.5], ["F", "2i", 0.1683, 0.2034, 0.2949], ["F", "2i", 0.1689, 0.1892, 0.7449], ["F", "2i", 0.2894, 0.7463, 0.4949], ["F", "2i", 0.3148, 0.7131, 0.9985]], "relaxed_in": "r²SCAN", "starting_structure": "a calculated one from the Alexandria database"}, "ground_state": {"method": "r²SCAN", "program": "dft", "energy_above_hull_meV_per_atom": 32}, "notes_on_the_results": {"notes": ["By their coarse meshes of k-points, the list's energies can be several meV off.", "Spins are parallel out to 3.45 Å, and opposed in all of the Hg–Hg pairs at 4.90 Å and in all of the Zn–Zn pairs at 4.90 Å. The spins form alternating (100) layers, 4.9 Å apart.", "This is the lowest state found from 21 collinear starts. The list's distances and energies, per Hg or Zn atom, are from rougher runs with fewer k-points, on one structure close to the final one. With the two compared states relaxed and with the full k-points, this state lies 9.5 meV per Hg or Zn atom below parallel spins. The list leaves out further states, from −7.7 up. In the list, the state at 0 is a metal.", "In r²SCAN, a gap as narrow as this crystal's is often half the real one, or less."]}}